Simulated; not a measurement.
{"formula": "TaAl3", "space_group": "I4/mmm", "property": "Seebeck coefficient against doping and temperature", "of": {"carriers": "electrons"}, "method": {"name": "Boltzmann equation at a constant relaxation time, on HSE06's bands with spin–orbit coupling, as our own script fitted them to its levels and r²SCAN's", "program": "The DFT code and BoltzTraP2 26.3.1", "known_error": "In our tests on five undoped semimetals at 300 K, it had the wrong sign in two, and missed the measured coefficients by 8 to 79 μV/K, while it gave another, Fe₂VAl, a false gap of about 1 eV. Our only test on a doped crystal whose bands overlap by over 0.1 eV in r²SCAN was Cu₃SbSe₄, which is really a semiconductor, and there it missed measured coefficients by up to 370 μV/K."}, "notes": ["BoltzTraP2 interpolated the bands from 753 k-points that symmetry leaves distinct, and misses further points near the edges by about 2 meV.", "Each mass is that of one parabolic band with as many electrons and the same conductivity or Seebeck coefficient. Those are of the electrons alone, and count the undoped crystal's own among them.", "The values without an axis are for grains of all orientations side by side.", "While one sign of carrier conducts, the coefficient depends on how the relaxation time changes with energy, and not on its length. The second set of values has scattering in proportion to the density of states, which in doped crystals missed measurements by more, nearly always falling short, and sometimes had the wrong sign. Among undoped semimetals it had the measured sign in CoSi, NbP, NbAs and TaAs, but on r²SCAN's bands not in Fe₂VAl.", "Doping only moves the Fermi level in the static crystal's bands, which is crude at 10²¹ per cm³. Phonon drag and polarons are left out, and whether the crystal can be so doped or so heated isn't calculated."], "caution": "Some of these results are doubtful; see the notes after them.", "values": {"net_doping_per_cm3": [1e+18, 1e+19, 1e+20, 1e+21], "seebeck_coefficient_microvolt_per_K": {"300 K": [-16, -16, -18, -9], "600 K": [-6, -7, -11, -21], "900 K": [0, -1, -5, -37]}, "seebeck_coefficient_with_scattering_by_density_of_states_microvolt_per_K": {"300 K": [-69, -69, -64, -9], "600 K": [-70, -70, -67, -15], "900 K": [-65, -65, -63, -21]}, "seebeck_coefficient_by_axis_microvolt_per_K": {"a": {"300 K": [-5, -5, -7, -4], "600 K": [6, 6, 3, -14], "900 K": [13, 13, 9, -29]}, "c": {"300 K": [-53, -53, -52, -15], "600 K": [-41, -42, -47, -33], "900 K": [-32, -33, -38, -49]}}, "conductivity_over_relaxation_time_1e18_per_ohm_m_s": {"300 K": [51, 51, 53, 78], "600 K": [58, 58, 59, 79], "900 K": [65, 65, 66, 82]}, "conductivity_over_relaxation_time_by_axis_1e18_per_ohm_m_s": {"a": {"300 K": [59, 59, 60, 69], "600 K": [64, 64, 64, 71], "900 K": [69, 69, 68, 75]}, "c": {"300 K": [35, 36, 40, 96], "600 K": [47, 47, 49, 96], "900 K": [58, 58, 60, 96]}}, "undoped_seebeck_coefficient_microvolt_per_K": {"300 K": -16, "600 K": -6, "900 K": 0}, "undoped_seebeck_coefficient_with_scattering_by_density_of_states_microvolt_per_K": {"300 K": -69, "600 K": -70, "900 K": -65}, "undoped_seebeck_coefficient_by_axis_microvolt_per_K": {"a": {"300 K": -5, "600 K": 6, "900 K": 13}, "c": {"300 K": -53, "600 K": -41, "900 K": -32}}, "undoped_conductivity_over_relaxation_time_1e18_per_ohm_m_s": {"300 K": 51, "600 K": 58, "900 K": 65}, "undoped_conductivity_over_relaxation_time_by_axis_1e18_per_ohm_m_s": {"a": {"300 K": 59, "600 K": 64, "900 K": 69}, "c": {"300 K": 35, "600 K": 46, "900 K": 58}}, "undoped_carriers_of_each_sign_per_cm3": {"300 K": 3.1e+20, "600 K": 3.8e+20, "900 K": 4.6e+20}, "fermi_level_above_the_conduction_band_bottom_eV": {"300 K": [0.08, 0.08, 0.09, 0.32], "600 K": [0.09, 0.09, 0.11, 0.32], "900 K": [0.11, 0.12, 0.13, 0.32]}, "conductivity_mass_in_electron_masses": {"300 K": [0.42, 0.42, 0.41, 0.4], "600 K": [0.4, 0.4, 0.39, 0.4], "900 K": [0.39, 0.39, 0.39, 0.41]}, "seebeck_mass_in_electron_masses": {"300 K": [1.5, 1.5, 1.4, 0.56], "600 K": [1.1, 1.1, 1.1, 0.63], "900 K": [0.92, 0.92, 0.89, 0.75]}, "highest_power_factor_over_relaxation_time_1e10_W_per_m_K2_s": {"300 K": 1.9, "600 K": 3.7, "900 K": 11}, "doping_at_that_power_factor_per_cm3": {"300 K": 2e+20, "600 K": 1e+21, "900 K": 1e+21}, "seebeck_coefficient_at_that_power_factor_microvolt_per_K": {"300 K": -18, "600 K": -21, "900 K": -37}, "overlap_of_these_bands_eV": 0.41}, "structure": {"cell": {"a": 3.836, "c": 8.504}, "sites": [["Ta", "2a", 0, 0, 0], ["Al", "2b", 0, 0, 0.5], ["Al", "4d", 0, 0.5, 0.25]], "relaxed_in": "r²SCAN", "starting_structure": "a measured one from the Crystallography Open Database"}, "ground_state": {"method": "r²SCAN", "program": "dft", "energy_above_hull_meV_per_atom": 0, "magnetic_order": "none"}, "notes_on_the_results": {"notes": ["The bands are r²SCAN's, corrected by a fit to HSE06's own levels at 68 k-points. Near the edges the fit misses a point that is left out of it by about 7 meV, on average.", "The bands have an overlap of 0.41 eV, against an overlap of 0.41 eV in r²SCAN with spin–orbit coupling. A narrow gap or an overlap can change much with the method, and these results with it.", "Within 0.3 eV of their bottom, the conduction bands have minima at a point near k = (0.13, 0.13, 0.89) (8 valleys) and at the zone-boundary point k = (0.5, 0.5, 0.5) (2 valleys, 0.13 eV higher). Here k is in the reciprocal axes of the conventional cell. Valleys with a barrier of under 15 meV between them count as one.", "If the real crystal has a gap, even HSE06 may leave it too narrow or closed, since the structure was relaxed without one, which can move the bonds that set it.", "The undoped crystal's own electrons and holes change the coefficient by 10 μV/K or more up to 10²⁰ per cm³ at 300 K, up to 10²¹ at 600 K and up to 10²¹ at 900 K, and the second set's often at heavier doping and lower temperature too. Those values hang on the overlap, and on giving electrons and holes the same relaxation time.", "The undoped values hang on the overlap, and the coefficient above all on the assumption that electrons and holes have the same relaxation time.", "The highest power factor is sought among the dopings of 10¹⁷ to 10²¹ per cm³ that give the coefficient the carriers' own sign, and leave the Fermi level within 0.5 eV of the overlap. At 600 and 900 K it is still rising at one of those limits. At 300, 600 and 900 K its coefficient is under 100 μV/K in size, so the carriers' own conduction of heat would leave a poor thermoelectric."]}, "run_times": {"this_property": ["r²SCAN+SOC single point with band energies, 5 runs (4 atoms, 864 k-points): from 5 s (bands at 66 k-points) to 15 s (bands at 257 k-points) on 16 vCPUs, summing to 57 s.", "r²SCAN+SOC single point with band energies, 2 runs (4 atoms, 864 k-points): 12 s (bands at 32 k-points) and 18 s (bands at 20 k-points) on 4 vCPUs (Intel Xeon).", "Gaussian-process model of a hybrid's correction to the bands, 3 runs: 2 s each on 4 vCPUs (AMD EPYC), summing to 6 s.", "HSE06+SOC single point with band energies, 2 runs (4 atoms, 147 k-points, light settings): 2.8 min (bands at 28 k-points) and 4.4 min (bands at 20 k-points) on 16 vCPUs (AMD EPYC).", "BoltzTraP2, band interpolation and Boltzmann transport (4 atoms, 6 bands, 753 irreducible k-points): 41 s on 4 vCPUs (AMD EPYC).", "BoltzTraP2, band interpolation and search for valleys (4 atoms, 6 bands, 753 irreducible k-points): 34 s on 4 vCPUs (AMD EPYC).", "Together these used 2.3 vCPU-hours."]}}